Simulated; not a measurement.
{"material": "P-6m2 WN(10-12) on Fm-3m Ac(100)", "family": "joints between two conductors", "design": {"substrate": "Ac", "film": "WN", "fit": 1}, "method": "One abrupt interface between two stoichiometric slabs in vacuum, at 0 K, with the film strained to the substrate. Indices are on the axes of each space group's standard setting. Each crystal was relaxed beforehand in r²SCAN+rVV10 in VASP. The learned potential PET-MAD ranked its faces and endings, and with D3 chose the arrangement, and but for magnetic metals and some other magnets set the film's thinning and inner displacements and each slab's far face, which DFT holds as they are. r²SCAN+rVV10 in our DFT code (PAW, 480 eV, dipole correction) relaxed up to 6 Å on each side of the interface, and the same atoms of each slab alone, for up to three pairs of endings. The values are those of the pair with the highest work of separation less the cost of its two cuts, which is the potential's less what the bare slabs gain in DFT.", "check_against_measurements": {"summary": "The works were compared with published values for 30 pairs. The 6 pairs of solid elements, whose values rest on estimated surface energies, were 0.27 J/m² off (root mean square), but the 24 of a metal on a carbide, nitride or boride, mostly measured as liquid drops and then raised by 28% (the median by which the solid metals' calculated surface energies exceed their liquids' measured surface tensions), were 1.3 J/m² too high on average, and their differences hardly beat predicting none (1.15 against 1.26 J/m²). The work functions of 41 faces, nearly all of elements, were 0.31 eV off, and 0.11 eV too low on average. Works between other compounds, and the distance, are unchecked. About a fifth of the library was added after this comparison: most of its magnets, ordered alloys and semimetals, every crystal of over 24 atoms, and those with Pr, Nd or a noble gas.", "properties": {"work of separation": {"bar": "missed, with an error in a change of 1.18 J/m², against a bar of 0.45 and 1.44 for predicting no change", "least_change_taken_as_resolved": "1.45 J/m²"}, "contact potential": {"bar": "missed, with an error in a change of 0.41 eV, against a bar of 0.30 and 0.82 for predicting no change", "least_change_taken_as_resolved": "0.45 eV"}}}, "warnings": ["Nothing tests how far the two crystals would react in time, or whether this interface could be grown. Other faces, endings or oxygen contents can give very different values."], "substrate": {"formula": "Ac", "space_group": "Fm-3m", "lattice_lengths_A": [5.657, 5.657, 5.657], "face": "(100)", "cells_in_the_ending": 1, "outer_planes_before_relaxing": "Ac, Ac at 2.8 Å", "bare_work_function_eV": 2.65}, "film": {"formula": "WN", "space_group": "P-6m2", "lattice_lengths_A": [2.845, 2.845, 2.888], "face": "(10-12)", "cells_in_the_ending": 1, "outer_planes_before_relaxing": "W, N at 0.8 Å, W at 1.2 Å, N at 2.1 Å", "on_the_relaxed_bare_face": "each element's outermost atom lies at a depth of 0.0 Å for W and 0.7 Å for N", "note": "The lattice lengths are the unstrained crystal's, and the bare levels the strained film's.", "bare_work_function_eV": 4.41}, "fit": "2 cells of WN(10-12) on 2 of Ac(100), with [10-1-1] along [001], in 32.0 Å² and 50 atoms; the film is strained by −0.6% and −0.9% in the plane and +1.0% along its normal", "values": {"work_of_separation_J_per_m2": 2.6, "shortest_distance_across_A": 2.77, "contact_potential_eV": 1.76}, "standard_errors": {}, "definitions": {"work_of_separation_J_per_m2": "The energy to part the interface into two relaxed slabs, with the film still strained.", "shortest_distance_across_A": "The shortest distance between an atom of the substrate and one of the film.", "contact_potential_eV": "The film's work function less the substrate's, on the bare faces that join."}, "search": ["the learned potential PET-MAD, with D3's dispersion, relaxed 32 placings, and has a work of separation of 3.05 J/m² for this one", "WN ends, before relaxing and in one cell of its face, in W, N at 0.8 Å, W at 1.2 Å, N at 2.1 Å"], "other_endings": [], "bonding": "shortest distance across 2.77 Å (N–Ac, the film's atom first); contacts within 1.17 times their covalent radii and 0.7 Å of both atoms' shortest: N–Ac 3.1 per nm² at 2.77 Å, W–Ac 12.5 per nm² at 3.04–3.46 Å", "structure": {"cell_A": [[4.0, 4.0, 0.0], [-4.0, 4.0, 0.0], [0.0, 0.0, 38.4]], "symbols": "Ac Ac Ac Ac Ac Ac Ac Ac Ac Ac N W N W N W N W N W N W N W N W N W N W N W N W N W N W N W N W N W N W N W N W", "substrate_atoms": 10, "positions_from_the_learned_potential_A": [[-0.0, 0.01, 6.78], [2.0, 2.01, 9.38], [0.0, 0.0, 12.07], [-1.98, 6.01, 14.67], [-3.94, 4.06, 18.1], [-0.0, 4.01, 6.78], [-2.0, 2.01, 9.38], [-0.0, 4.0, 12.07], [-1.98, 1.99, 14.66], [-0.1, 3.9, 17.08], [0.53, 2.51, 31.62], [-1.27, 2.71, 30.89], [1.27, 5.24, 30.46], [-0.71, 5.26, 29.83], [-0.25, 1.72, 29.26], [1.74, 5.71, 28.48], [0.26, 4.23, 28.14], [-1.73, 4.23, 27.27], [2.75, 4.72, 26.84], [0.74, 4.71, 26.02], [-0.76, 3.2, 25.6], [-2.75, 3.2, 24.77], [1.74, 3.71, 24.35], [-0.27, 3.69, 23.52], [-1.77, 2.19, 23.11], [0.25, 6.21, 22.24], [0.74, 2.72, 21.92], [-1.22, 2.74, 20.95], [1.31, 5.27, 20.64], [-0.76, 5.2, 19.85], [-1.47, 4.51, 31.62], [-3.27, 4.71, 30.89], [-0.73, 7.24, 30.46], [1.29, 3.26, 29.83], [-2.25, 3.72, 29.26], [-0.26, 7.71, 28.48], [-1.74, 6.23, 28.14], [0.27, 2.23, 27.27], [0.75, 6.72, 26.84], [-1.26, 6.71, 26.02], [-2.76, 5.2, 25.6], [-0.76, 1.22, 24.77], [-0.26, 5.7, 24.34], [-2.26, 5.7, 23.53], [-3.78, 4.19, 23.15], [2.25, 4.21, 22.24], [-1.24, 4.71, 21.92], [-3.21, 4.75, 21.1], [-0.67, 7.29, 20.65], [1.23, 3.21, 19.85]], "relaxed_positions_A": [[-0.0, 0.01, 6.78], [2.0, 2.01, 9.38], [0.0, 0.0, 12.07], [-1.98, 6.01, 14.77], [-3.96, 4.03, 18.16], [-0.0, 4.01, 6.78], [-2.0, 2.01, 9.38], [0.0, 4.0, 12.07], [-1.98, 2.01, 14.75], [-0.1, 3.89, 17.3], [0.54, 2.52, 31.77], [-1.26, 2.71, 31.04], [1.27, 5.24, 30.6], [-0.71, 5.26, 29.97], [-0.24, 1.72, 29.41], [1.75, 5.71, 28.62], [0.27, 4.24, 28.29], [-1.73, 4.24, 27.41], [2.76, 4.72, 26.99], [0.75, 4.71, 26.16], [-0.76, 3.21, 25.74], [-2.74, 3.21, 24.9], [1.73, 3.7, 24.46], [-0.28, 3.68, 23.66], [-1.77, 2.2, 23.23], [0.26, 6.22, 22.36], [0.73, 2.72, 22.01], [-1.23, 2.73, 21.08], [1.31, 5.28, 20.76], [-0.77, 5.18, 19.96], [-1.46, 4.52, 31.77], [-3.26, 4.71, 31.04], [-0.73, 7.24, 30.6], [1.29, 3.26, 29.97], [-2.24, 3.72, 29.41], [-0.25, 7.72, 28.62], [-1.73, 6.24, 28.29], [0.27, 2.24, 27.41], [0.76, 6.72, 26.99], [-1.25, 6.71, 26.16], [-2.76, 5.21, 25.74], [-0.75, 1.22, 24.9], [-0.26, 5.69, 24.46], [-2.27, 5.7, 23.67], [-3.78, 4.18, 23.26], [2.25, 4.22, 22.36], [-1.25, 4.69, 22.01], [-3.24, 4.73, 21.24], [-0.68, 7.28, 20.72], [1.21, 3.2, 19.96]], "largest_force_eV_per_A": 0.026}, "run_times": ["structure search with the learned potential PET-MAD and D3 (50 atoms): 87 s on 16 vCPUs (AMD EPYC).", "r²SCAN+rVV10 relaxation of a slab in our DFT code, 2 runs (10 to 50 atoms): 42 to 796 s each on 16 vCPUs (Intel Xeon).", "r²SCAN+rVV10 single point of a slab in our DFT code, 2 runs (10 to 50 atoms): 37 to 326 s each on 16 vCPUs (Intel Xeon).", "r²SCAN+rVV10 relaxation of a slab in our DFT code (40 atoms): 99 s on 16 vCPUs (Intel Xeon).", "r²SCAN+rVV10 single point of a slab in our DFT code (40 atoms): 42 s on 16 vCPUs (Intel Xeon)."]}